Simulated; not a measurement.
{"material": "amorphous SiO₂/largely crystalline HfO₂ with an oxide layer of 75% Ba and 25% Ge", "family": "dipole layers between amorphous silica and largely crystalline hafnia", "design": {"dopant": "Ba", "codopant": "Ge", "share": 25}, "added_cations_1e14_per_cm2": {"Ba": 5.44, "Ge": 1.81}, "method": "Learned potentials made this structure. NEP89 quenched the two films, and PET-MAD relaxed them, and then, with every mass set to 25 u, melted the middle of the stack at 5000 K, held it at 3200 K for 4.5 ps, cooled it to 1400 K in 9 ps and then to 100 K, and relaxed it. r²SCAN at 500 eV (PAW, Γ point, dipole correction) then relaxed it for up to 12 steps, towards 0.12 eV/Å. Atoms tagged 0 stayed where the potentials put them, and those tagged 2 moved as one body. The undoped stacks' and crystalline oxides' values were calculated beforehand in the DFT code, with the same PAW files. A threshold shift is the vacuum step of a blank, which is the same stack with a layer of HfO₂, less this stack's.", "check_against_measurements": "This method missed its check: for six elements, differences between mean shifts were 0.32 V off, where 0.25 was allowed and predicting no change gives 0.44. That supports a large change's direction, and not its size. The other quantities are unchecked. No measured shift was compared for Ba. No measured shift was compared for Ge.", "limits": "There is no silicon channel, gate metal or fixed charge, and the layer was put at the interface by hand. The potentials have no explicit long-range electrostatics. PET-MAD's energies favour large dipoles more than r²SCAN's do, so it probably exaggerates differences between layers. The slab's free faces can set its gap. The melt's height is fixed by an assumed volume for each oxide, which the added thickness mostly repeats.", "note": "This is one small glass. Its step scatters from glass to glass by 0.6 to 1.2 V, depending on the layer, so only the mean of many is a prediction. A state's shares are as the DFT code divides it among the atoms, and another division would give other shares.", "zero_of_the_shifts": "The blank only adds HfO₂ to HfO₂, which should shift nothing, yet its vacuum step lies 0.26 ± 0.05 V from that of the stack with no layer, for an unknown cause. So the zero of these shifts is unsure by about that much, and those from the blank were mostly more negative than the measured ones.", "threshold_shift_of_all_cells_V": {"mean": -1.152, "standard_error": 0.093, "cells": 126, "mean_from_the_stack_with_no_layer": -0.889}, "r2SCAN": {"vacuum_step_hafnia_less_silica_eV": -0.634, "slab_gap_eV": 3.85, "highest_filled_state_shares": {"O": 0.94, "Si": 0.0, "Hf": 0.04, "Ge": 0.0, "Ba": 0.02}, "lowest_empty_state_shares": {"O": 0.63, "Si": 0.12, "Hf": 0.05, "Ge": 0.06, "Ba": 0.14}, "threshold_shift_V": -1.143, "largest_force_left_eV_per_angstrom": 0.092, "dopants": {"Ba": {"effective_coordination_number": 4.7, "oxygen_bond_angstrom": 2.648, "share_of_its_oxygens_on_Si": 0.43, "share_of_its_oxygens_on_Hf": 0.62}, "Ge": {"effective_coordination_number": 3.99, "oxygen_bond_angstrom": 1.782, "share_of_its_oxygens_on_Si": 0.33, "share_of_its_oxygens_on_Hf": 0.56}}, "Si_O_Si_bridges": 40, "oxygens_on_one_Si": 16, "O_O_bonds": 0}, "structure_from_the_learned_potentials": {"cell_angstrom": [10.5, 10.5, 30.0], "elements": "O O Si O Si Si Si O O O O Si O O O O O O O Si O Si O Si O Si Si O O Si O Si O O O O O Si O O Si O Si Si O O Si O O O O Si Si O O O Si O Si O O O O O O O O Si O Si Si O O O O O Hf O O Hf Hf Hf O O Hf O O O O O Hf O O Hf Hf Hf Hf O O O O O Hf O Hf O O O Hf O O O O O O O Hf Hf Hf Hf Hf O Hf Hf O O O O O O Hf O O Hf O O O Hf O O Hf O O O O O O Ge O O Ba O Ba O Ba Ge O Ba Ba O Ba O", "tags": "101011100100100101101010100100100100001110111010000001001110011101100010112121111111211222211212121111211221211222221111112121111111211112211111111111111111111111", "positions_angstrom": [[10.093, 2.357, 15.834], [4.858, 1.587, 7.691], [5.068, 6.866, 9.584], [4.294, 5.002, 6.77], [0.863, 5.474, 10.811], [1.96, 5.924, 13.535], [4.026, 1.058, 18.783], [9.667, 4.363, 6.174], [8.791, 8.791, 8.318], [3.466, 8.208, 15.957], [9.619, 6.216, 7.837], [8.195, 3.984, 6.795], [2.148, 4.448, 10.742], [8.882, 0.385, 5.223], [7.023, 5.058, 6.439], [10.126, 4.57, 10.248], [2.601, 3.229, 5.958], [4.359, 1.232, 12.675], [8.29, 2.867, 10.922], [2.325, 1.642, 6.059], [10.417, 9.531, 12.103], [7.65, 1.052, 6.069], [3.264, 5.079, 12.954], [9.894, 7.629, 8.574], [9.055, 3.548, 18.126], [5.708, 5.776, 7.027], [1.197, 8.036, 6.298], [7.956, 7.849, 12.256], [0.794, 8.129, 7.895], [0.125, 5.529, 6.744], [4.259, 6.075, 10.726], [8.999, 10.402, 8.323], [2.305, 1.253, 7.662], [0.436, 1.691, 18.281], [0.942, 1.291, 5.316], [7.701, 0.554, 7.621], [5.988, 5.991, 8.614], [3.509, 1.893, 8.569], [6.19, 1.4, 10.622], [6.277, 7.701, 10.32], [3.6, 4.733, 11.386], [0.524, 9.231, 5.446], [10.372, 2.906, 17.322], [4.718, 1.823, 11.247], [1.133, 6.861, 10.102], [8.339, 3.732, 8.392], [2.218, 8.523, 14.952], [3.242, 3.494, 8.578], [4.696, 9.592, 7.135], [5.389, 7.23, 6.365], [7.774, 2.646, 6.016], [4.857, 0.524, 6.434], [4.173, 8.086, 7.042], [7.699, 5.421, 10.717], [3.883, 7.493, 8.536], [3.593, 0.827, 5.45], [8.577, 4.202, 9.985], [3.624, 1.306, 10.075], [7.774, 7.104, 10.803], [1.544, 5.079, 7.404], [6.196, 0.616, 5.535], [7.954, 0.462, 12.252], [4.594, 3.47, 11.255], [9.182, 7.363, 10.064], [0.556, 6.672, 5.677], [8.831, 0.529, 9.818], [2.083, 10.072, 14.584], [10.387, 0.167, 5.803], [2.803, 8.039, 6.182], [2.924, 4.26, 7.173], [7.807, 1.291, 10.85], [10.269, 0.291, 7.413], [5.037, 2.626, 21.543], [8.455, 1.015, 21.997], [6.083, 4.41, 22.953], [8.475, 9.474, 14.419], [1.809, 6.156, 23.93], [5.048, 6.201, 21.419], [0.883, 7.936, 15.69], [1.492, 6.182, 20.167], [6.431, 9.687, 18.457], [2.999, 4.394, 17.944], [8.151, 0.852, 18.272], [8.447, 7.899, 21.931], [9.494, 0.908, 23.708], [7.503, 3.005, 20.196], [0.634, 0.653, 20.857], [6.082, 0.909, 22.961], [8.28, 2.657, 24.055], [3.138, 7.908, 23.892], [6.971, 6.162, 22.335], [9.921, 5.556, 20.065], [6.548, 9.823, 16.547], [1.809, 9.653, 23.934], [4.041, 7.951, 22.039], [6.972, 2.659, 22.336], [1.559, 2.249, 20.038], [8.278, 6.152, 24.051], [3.036, 2.285, 18.359], [9.856, 9.499, 19.514], [5.577, 1.518, 18.836], [0.416, 7.72, 20.808], [9.496, 4.408, 23.695], [4.494, 5.822, 17.357], [5.547, 4.446, 16.136], [3.134, 0.906, 23.881], [0.057, 2.65, 22.992], [1.796, 9.322, 18.334], [6.972, 9.66, 22.339], [8.466, 4.404, 21.962], [2.54, 5.988, 21.989], [8.277, 9.654, 24.061], [0.056, 6.155, 22.995], [0.056, 9.654, 23.003], [6.081, 7.91, 22.962], [0.769, 4.403, 24.768], [4.09, 4.374, 21.996], [4.107, 0.892, 22.121], [7.154, 2.595, 18.083], [9.02, 7.535, 19.712], [5.617, 5.947, 19.201], [4.188, 4.621, 19.714], [9.494, 7.908, 23.704], [0.399, 6.153, 16.556], [3.136, 4.41, 23.88], [2.955, 7.827, 20.203], [3.223, 0.764, 20.2], [2.562, 9.606, 22.091], [7.359, 6.156, 20.265], [10.122, 7.146, 18.085], [3.367, 8.152, 17.947], [5.006, 9.648, 21.533], [0.768, 0.908, 24.777], [9.136, 0.761, 20.072], [6.559, 4.596, 17.974], [1.562, 5.335, 14.945], [2.15, 6.334, 18.186], [1.808, 2.655, 23.928], [0.767, 7.902, 24.775], [7.373, 10.003, 20.375], [1.368, 9.38, 20.264], [7.728, 8.169, 18.31], [4.249, 10.124, 18.071], [2.567, 2.683, 21.984], [9.242, 5.788, 15.675], [1.751, 4.21, 19.768], [0.984, 4.133, 17.229], [9.011, 4.073, 20.188], [5.226, 7.911, 18.817], [3.76, 3.57, 16.172], [10.076, 9.942, 16.784], [6.419, 5.268, 14.662], [2.27, 2.12, 14.603], [6.63, 2.699, 16.136], [2.029, 9.0, 11.246], [8.86, 9.386, 12.74], [0.703, 5.69, 12.471], [6.28, 0.594, 14.519], [7.346, 7.503, 15.7], [2.367, 7.533, 13.575], [8.684, 4.145, 14.058], [10.064, 2.723, 20.443]]}, "structure_after_r2SCAN": {"cell_angstrom": [10.5, 10.5, 30.0], "elements": "O O Si O Si Si Si O O O O Si O O O O O O O Si O Si O Si O Si Si O O Si O Si O O O O O Si O O Si O Si Si O O Si O O O O Si Si O O O Si O Si O O O O O O O O Si O Si Si O O O O O Hf O O Hf Hf Hf O O Hf O O O O O Hf O O Hf Hf Hf Hf O O O O O Hf O Hf O O O Hf O O O O O O O Hf Hf Hf Hf Hf O Hf Hf O O O O O O Hf O O Hf O O O Hf O O Hf O O O O O O Ge O O Ba O Ba O Ba Ge O Ba Ba O Ba O", "tags": "101011100100100101101010100100100100001110111010000001001110011101100010112121111111211222211212121111211221211222221111112121111111211112211111111111111111111111", "positions_angstrom": [[10.136, 1.942, 15.599], [4.858, 1.587, 7.691], [5.072, 6.866, 9.579], [4.294, 5.002, 6.77], [0.911, 5.355, 10.789], [2.122, 5.625, 13.437], [4.061, 0.615, 18.515], [9.667, 4.363, 6.174], [8.791, 8.791, 8.318], [3.525, 7.838, 15.768], [9.619, 6.216, 7.837], [8.195, 3.984, 6.795], [2.212, 4.364, 10.621], [8.882, 0.385, 5.223], [7.023, 5.058, 6.439], [10.144, 4.486, 10.23], [2.601, 3.229, 5.958], [4.376, 1.273, 12.608], [8.248, 2.852, 10.914], [2.325, 1.642, 6.059], [10.431, 9.516, 11.918], [7.65, 1.052, 6.069], [3.405, 4.789, 12.832], [9.894, 7.629, 8.574], [9.097, 3.124, 17.874], [5.708, 5.776, 7.027], [1.197, 8.036, 6.298], [7.961, 7.849, 12.228], [0.794, 8.129, 7.895], [0.125, 5.529, 6.744], [4.265, 6.045, 10.691], [8.999, 10.402, 8.323], [2.305, 1.253, 7.662], [0.465, 1.262, 18.031], [0.942, 1.291, 5.316], [7.701, 0.554, 7.621], [5.988, 5.991, 8.614], [3.509, 1.893, 8.569], [6.218, 1.266, 10.567], [6.281, 7.694, 10.317], [3.681, 4.619, 11.24], [0.524, 9.231, 5.446], [10.422, 2.488, 17.086], [4.767, 1.779, 11.161], [1.132, 6.776, 10.135], [8.339, 3.732, 8.392], [2.31, 8.188, 14.756], [3.242, 3.494, 8.578], [4.696, 9.592, 7.135], [5.389, 7.23, 6.365], [7.774, 2.646, 6.016], [4.857, 0.524, 6.434], [4.173, 8.086, 7.042], [7.713, 5.412, 10.681], [3.883, 7.493, 8.536], [3.593, 0.827, 5.45], [8.581, 4.182, 9.983], [3.632, 1.252, 10.044], [7.786, 7.084, 10.79], [1.544, 5.079, 7.404], [6.196, 0.616, 5.535], [8.015, 0.473, 12.25], [4.736, 3.42, 10.998], [9.189, 7.357, 10.053], [0.556, 6.672, 5.677], [8.868, 0.538, 9.805], [2.229, 9.721, 14.308], [10.387, 0.167, 5.803], [2.803, 8.039, 6.182], [2.924, 4.26, 7.173], [7.825, 1.261, 10.834], [10.269, 0.291, 7.413], [5.105, 2.138, 21.275], [8.515, 0.53, 21.73], [6.146, 3.92, 22.684], [8.609, 9.386, 14.344], [1.872, 5.666, 23.661], [5.11, 5.712, 21.154], [0.94, 7.585, 15.423], [1.54, 5.698, 19.938], [6.471, 9.2, 18.196], [3.047, 3.948, 17.7], [8.178, 0.397, 17.995], [8.497, 7.415, 21.66], [9.557, 0.417, 23.438], [7.562, 2.516, 19.924], [0.678, 0.192, 20.597], [6.145, 0.419, 22.691], [8.343, 2.167, 23.785], [3.201, 7.418, 23.622], [7.034, 5.672, 22.066], [9.975, 5.094, 19.766], [6.534, 9.292, 16.29], [1.872, 9.163, 23.664], [4.105, 7.467, 21.775], [7.035, 2.168, 22.066], [1.609, 1.787, 19.793], [8.341, 5.662, 23.781], [3.042, 1.814, 18.081], [9.892, 9.039, 19.272], [5.598, 1.115, 18.529], [0.447, 7.237, 20.547], [9.559, 3.918, 23.426], [4.533, 5.411, 17.138], [5.607, 4.075, 15.911], [3.197, 0.415, 23.612], [0.12, 2.16, 22.722], [1.846, 8.855, 18.115], [7.035, 9.169, 22.069], [8.537, 3.924, 21.687], [2.602, 5.498, 21.734], [8.34, 9.163, 23.791], [0.119, 5.665, 22.725], [0.119, 9.163, 22.734], [6.144, 7.419, 22.692], [0.832, 3.913, 24.498], [4.156, 3.879, 21.74], [4.176, 0.403, 21.856], [7.194, 2.145, 17.81], [9.06, 7.068, 19.439], [5.669, 5.495, 18.963], [4.241, 4.143, 19.451], [9.557, 7.418, 23.434], [0.492, 5.763, 16.308], [3.199, 3.919, 23.61], [2.994, 7.341, 19.959], [3.289, 0.315, 19.943], [2.623, 9.124, 21.826], [7.425, 5.654, 20.007], [10.124, 6.735, 17.782], [3.424, 7.692, 17.749], [5.066, 9.158, 21.268], [0.832, 0.418, 24.508], [9.18, 0.308, 19.802], [6.614, 4.153, 17.73], [1.868, 5.028, 14.874], [2.172, 5.881, 17.948], [1.871, 2.164, 23.659], [0.83, 7.412, 24.506], [7.423, 9.538, 20.105], [1.396, 8.904, 20.033], [7.738, 7.672, 18.054], [4.296, 9.669, 17.839], [2.628, 2.207, 21.721], [9.423, 5.302, 15.328], [1.797, 3.742, 19.505], [1.044, 3.691, 16.964], [9.061, 3.61, 19.902], [5.267, 7.465, 18.643], [3.861, 3.118, 15.962], [10.172, 9.58, 16.569], [6.504, 4.918, 14.469], [2.256, 1.876, 14.435], [6.724, 2.318, 15.844], [2.101, 8.862, 11.272], [8.93, 9.368, 12.666], [0.812, 5.41, 12.454], [6.148, 0.182, 14.39], [7.598, 7.117, 15.362], [2.521, 7.225, 13.382], [8.616, 3.495, 13.956], [10.117, 2.267, 20.191]]}, "run_times": ["melt and quench of 2 cells with the learned potential PET-MAD, 64 runs (162 atoms): 2,371 to 5,927 s each on 4 vCPUs (AMD EPYC, Intel Xeon).", "r²SCAN relaxation, 126 runs (162 atoms): 121 to 983 s each on 16 vCPUs (AMD EPYC, Intel Xeon).", "HSE06 single point, 4 runs (162 atoms): 377 to 1,024 s each on 16 vCPUs (AMD EPYC, Intel Xeon).", "r²SCAN relaxation (162 atoms): 635 s on 16 vCPUs (AMD EPYC)."]}